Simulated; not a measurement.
{"formula": "Ca3MgGa", "space_group": "Pm-3m", "property": "plasma frequency and Fermi velocity", "method": {"name": "r²SCAN", "program": "The DFT code and BoltzTraP2 26.3.1", "known_error": "In our tests on 28 metals, its plasma frequencies missed the measured ones by 13% in the median and were mostly too high, most of all in the magnets Fe and FeSn, at 1.7 and 2.6 times the measured."}, "notes": ["BoltzTraP2 interpolated the bands from 140 irreducible k-points. The sums over the Fermi surface are at 300 K, without spin–orbit coupling. The plasma frequency is Drude's, unscreened. All electrons are taken to have one mean free path λ, which isn't calculated. Correlations that make electrons heavier are left out."], "values": {"plasma_frequency_eV": 3.29, "rms_fermi_velocity_1e5_m_per_s": 4.44, "resistivity_times_mean_free_path_1e-16_ohm_m2": 22.0}, "structure": {"cell": {"a": 7.673}, "sites": [["Ca", "1a", 0, 0, 0], ["Ca", "8g", 0.2708, 0.2708, 0.2708], ["Mg", "3d", 0.5, 0, 0], ["Ga", "3c", 0, 0.5, 0.5]], "relaxed_in": "r²SCAN", "starting_structure": "a calculated one from the Alexandria database"}, "ground_state": {"method": "r²SCAN", "program": "dft", "energy_above_hull_meV_per_atom": 84, "magnetic_order": "none"}, "notes_on_the_results": {"notes": ["On their own k-mesh, these sums have 0.63 states per eV and atom at the Fermi level."]}, "run_times": {"this_property": ["r²SCAN single point with band energies (15 atoms, 5×5×5 k-mesh, bands at 19 k-points): 45 s on 4 vCPUs (Intel Xeon).", "r²SCAN single point with band energies, 6 runs (15 atoms, 5×5×5 k-mesh): from 12 s (bands at 28 k-points) to 37 s (bands at 320 k-points) on 16 vCPUs (Intel Xeon), summing to 2.7 min.", "BoltzTraP2, band interpolation and Boltzmann transport, 4 runs (15 atoms, 14 bands): from 2 s (19 irreducible k-points) to 6 s (140 irreducible k-points) on 4 vCPUs (AMD EPYC), summing to 13 s.", "Together these used 47 vCPU-minutes."]}}